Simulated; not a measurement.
{"formula": "Cs6O2BrCl", "space_group": "R3", "property": "spin–orbit splittings at the band edges", "method": {"name": "r²SCAN with spin–orbit coupling", "program": "dft", "known_error": "In our tests on 11 semiconductors with no atom heavier than tellurium, r²SCAN's split-off energies were typically 5% under the measured ones (in Carrier and Wei, arXiv:cond-mat/0403409), while its gaps are usually too narrow, and its spin splittings have had only one test against measurement (Sakano et al., arXiv:1205.3005)."}, "notes": ["The bands, and so the gap, were made self-consistent with spin–orbit coupling, with no atom moved."], "caution": "The crystal's structure or ground state is in some doubt; see the notes after the results.", "structure": {"cell": {"a": 8.116, "c": 18.882}, "sites": [["Cs", "9b", 0.0046, 0.4283, 0], ["Cs", "9b", 0.0071, 0.5631, 0.501], ["O", "3a", 0, 0, 0.2404], ["O", "3a", 0, 0, 0.7389], ["Br", "3a", 0, 0, 0.4978], ["Cl", "3a", 0, 0, 0.9925]], "relaxed_in": "r²SCAN+rVV10", "starting_structure": "a calculated one from the Alexandria database"}, "values": {"r²SCAN_gap_without_the_coupling_eV": 1.12, "r²SCAN_gap_with_the_coupling_eV": 1.12, "valence_top_at": "Γ", "conduction_bottom_at": "Γ", "valence_spin_splitting_meV": 10, "valence_spin_splitting_coefficient_α_eV_Å": 0.13, "conduction_spin_splitting_meV": 0, "conduction_spin_splitting_coefficient_α_eV_Å": "under 0.05"}, "ground_state": {"method": "r²SCAN+rVV10", "program": "dft", "energy_above_hull_meV_per_atom": 73, "magnetic_order": "none"}, "notes_on_the_results": {"notes": ["Without the coupling, the valence edge at Γ has three levels within 135 meV. With it, the second pair of levels there lies 21 meV lower than the first, and the third 147 meV lower. The closest fit to one threefold level has a split-off energy of 33 meV. That doesn't count as a value, since unrelated levels can fit so small an energy by chance.", "Without the coupling, the conduction edge isn't a threefold level that lies clear of the other bands, so it gets no split-off energy.", "Spins at the valence edge: the band's two branches lie 10 meV apart. The edge lies 0.042 Å⁻¹ from Γ, where time reversal makes them meet, and under 1 meV higher than the band there. Near Γ they part by 2αk, with a linear coefficient α of 0.13 eV Å along [0 0 1] and under 0.05 across it. The spins keep mostly to one axis, along [0 0 1]. Their component along it makes up 100% of their squared length, with each direction of k weighted by its splitting squared. But the spin–orbit field that splits the branches keeps less to one axis than the spins do, since they follow it more fully along some axes than along others. The field's share, which is the largest α² over the sum of α² along α's three principal axes, is 80%, and counts as the overall share. Rashba's pattern makes up 0% of the spins' squared length, with the same weights.", "Spins at the conduction edge: the band's two branches lie within 1 meV of each other. Near Γ they have no splitting that is linear in k, or one with a coefficient under 0.05 eV Å. The fit gives about 0.005, which is too small to be resolved here.", "The remaining notes are on the crystal's structure and ground state.", "At its size, the gap in r²SCAN+rVV10 is typically 20 to 40% too narrow, by our tests, and can be under half the real one."]}, "run_times": {"this_property": ["r²SCAN single point, 2 runs (10 atoms): 12 s (3×3×3 k-mesh) and 24 s (5×5×5 k-mesh) on 4 vCPUs (Intel Xeon).", "r²SCAN single point with band energies, 2 runs (10 atoms, 3×3×3 k-mesh): 12 s (bands at 3 k-points) and 30 s (bands at 46 k-points) on 4 vCPUs (Intel Xeon).", "r²SCAN+SOC single point with band energies (10 atoms, 3×3×3 k-mesh, with a search for the band edges over many further k-points): 28 s on 16 vCPUs (Intel Xeon).", "Together these used 13 vCPU-minutes."]}}